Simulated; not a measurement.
{"formula": "ZnGeN2", "space_group": "Pna2_1", "property": "refractive index and optical absorption", "method": {"name": "r²SCAN by independent particles, moved to HSE06's gap, without excitons, local fields, phonons or spin–orbit coupling", "program": "dft", "known_error": "In our tests on 54 crystals with direct gaps over 1.2 eV, it missed the refractive index measured below the gap by 3% on average, while Abbe numbers were about a quarter too high, and absorption near the edge was often only half the measured."}, "notes": ["The onsets share the error of HSE06's gap. In our tests on 150 semiconductors to which it gave 1 to 4 eV, HSE06 missed the measured gap by 0.3 eV on average, and was up to about 1 eV too narrow in ionic ones.", "The remaining notes are on the crystal's structure and ground state.", "The gap in r²SCAN is typically 20 to 30% too narrow, by our tests."], "structure": {"cell": {"a": 5.447, "b": 6.425, "c": 5.187}, "sites": [["Zn", "4a", 0.0837, 0.1245, 0], ["Ge", "4a", 0.0766, 0.6254, 0.0009], ["N", "4a", 0.0661, 0.61, 0.3596], ["N", "4a", 0.0979, 0.1403, 0.393]], "relaxed_in": "r²SCAN", "starting_structure": "a measured one from the Crystallography Open Database"}, "values": {"refractive_index_at_long_wavelengths": 2.24, "electronic_permittivity": 5.01, "refractive_index_at_589_nm": 2.31, "refractive_index_at_589_nm_by_polarisation": {"along a": 2.3, "along b": 2.3, "along c": 2.32}, "birefringence_at_long_wavelengths": 0.02, "birefringence_at_589_nm": 0.023, "abbe_number": 23, "onset_of_direct_absorption_at_1_per_μm_eV": 3.31, "onset_above_band_gap_eV": 0.06, "onset_of_direct_absorption_at_10_per_μm_eV": 4.34, "direct_absorption_at_589_nm_per_μm": 0, "efficiency_of_an_ideal_solar_cell_0.5_μm_thick_by_direct_absorption_percent": 2.2}, "measured": ["Measured on ZnGeN2 (Pna21): refractive index 2.34 (film, at 632.8 nm, in the basal plane, TM guided mode, assumed to be n_y).", "Measured on ZnGeN2 (Pna21): refractive index 2.46 (film, at 632.8 nm, along c, ellipsometry)."], "ground_state": {"method": "r²SCAN", "program": "dft", "energy_above_hull_meV_per_atom": 0, "magnetic_order": "none"}, "notes_on_the_results": {"notes": ["Every transition is moved up by 0.96 eV, which makes the least direct gap 3.25 eV, as in HSE06. That is also its band gap.", "The transition across r²SCAN's least direct gap, at Γ, is allowed: its Kane energy 2|p|²/m is 3.1 eV, as a mean over polarisations (9.4 along a, 0.00 along b and 0.00 along c). Another strong transition lies only 0.08 eV higher, and isn't counted.", "Some polarisation reaches 1 per μm at 3.27 eV, and at 3.35 eV all of them do, a spread of 0.09 eV. By axis, it is first reached at 3.27 eV along a, 3.32 eV along b and 3.35 eV along c.", "Up to 10 eV, the mean ε₂, smoothed, has peaks of 6.6 at 7.2 eV and 6.5 at 9.2 eV."]}, "run_times": {"this_property": ["HSE06 single point (16 atoms, 54 k-points): 38 s on 16 vCPUs (Intel Xeon).", "r²SCAN single point with independent-particle optics, 2 runs (16 atoms, 96 k-points): 14 s (1 k-point for the optics, 22 empty bands) and 6.2 min (43 empty bands) on 4 vCPUs (AMD EPYC).", "Together these used 36 vCPU-minutes."]}}